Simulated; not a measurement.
{"formula": "Tl3Zn2NiF9", "space_group": "P-3m1", "property": "band gap", "method": {"name": "HSE06, without phonons or spin–orbit coupling, but for the values that name the coupling", "program": "dft", "known_error": "In our tests on 44 magnetic insulators of 3d metals, HSE06 missed the measured gap, mostly an edge of absorption, by 0.7 eV on average, and was usually too wide."}, "notes": ["Whether the gap is direct is judged in the zone of the magnetic cell, which is twice as large as the crystal's primitive cell and folds its bands.", "Excitations within a partly filled d shell can absorb light far below this gap.", "That is with the moments along c, and is only an estimate, since a magnet's band edges may be other states in the two methods.", "The remaining notes are on the crystal's structure and ground state.", "r²SCAN+U can choose the wrong magnetic order, or give one to a crystal that really has none."], "values": {"band_gap_eV": 4.72, "gap_type": "direct", "least_direct_gap_eV": 4.72, "band_gap_with_spin_orbit_eV": 4.66, "sizes_of_the_largest_moments_within_atomic_spheres_μB": {"Ni": 1.77}}, "structure": {"cell": {"a": 5.813, "c": 7.12}, "sites": [["Tl", "1a", 0, 0, 0], ["Tl", "2d", "1/3", "2/3", 0.334], ["Zn", "2d", "1/3", "2/3", 0.8325], ["Ni", "1b", 0, 0, 0.5], ["F", "3e", 0.5, 0, 0], ["F", "6i", 0.1659, 0.8341, 0.6655]], "relaxed_in": "r²SCAN+U (U = 2.4 eV on Ni)", "starting_structure": "a calculated one from the Alexandria database"}, "ground_state": {"method": "r²SCAN+U", "program": "dft", "energy_above_hull_meV_per_atom": 1, "band_gap_eV": 3.9, "band_gap_with_spin_orbit_eV": 3.84, "magnetic_order": "antiferromagnetic"}, "notes_on_the_results": {"notes": ["The gap with spin–orbit coupling is HSE06's, less the 0.06 eV that the coupling takes from the gap in r²SCAN+U on this structure."]}, "run_times": {"this_property": ["HSE06 single point with band energies (30 atoms, 16 k-points, bands at 4 k-points, spin-polarised): 56 s on 16 vCPUs (AMD EPYC)."]}}